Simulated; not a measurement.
{"formula": "Mg3CoCl8", "space_group": "R-3m", "property": "lattice thermal conductivity", "of": {"temperature_K": 300}, "method": {"name": "the phonons' Boltzmann equation with three-phonon, four-phonon and isotope scattering but none by spins, and wave-like tunnelling between branches, on forces from r²SCAN+U+rVV10", "program": "The DFT code, phono3py 4.13 and FourPhonon 1.3, with our own scripts for the force constants", "known_error": "In our test of r²SCAN+rVV10 near 300 K on 14 crystals of layers or chains, and none of molecules, it was typically a factor of 1.4 from the measured value, and mostly too high. None of those was a metal or a magnet, or held hydrogen."}, "notes": ["The crystal is taken as perfectly ordered, and any mixing of its elements on one kind of site, as in a solid solution, would usually lower the conductivity, and greatly if their masses differ widely.", "The conductivity is a mean over directions, for the perfect lattice as it is at 0 K, whether or not that survives to this temperature.", "The force constants were fitted to the forces in 46 randomly displaced supercells, with Born charges found by perturbation theory with PBEsol+U, on the crystal as relaxed in that, with a U of 3.32 eV on Co.", "Across weak bonds the value is the least sure: in three layered crystals, other random supercells moved it by 11 to 24%, and the ratio of the best direction to the worst by up to 37%.", "The strongest bonds set the cubic forces' share, which says little of a loosely held atom.", "The carriers' medians are weighted by the heat that each mode carries, and that of the free path needn't be the product of the other two. These medians follow whichever modes still carry the heat, so more scattering can raise them.", "The carriers' speed along a direction is only its part that way, and the figures that name no direction are of the mean.", "Branches are counted from the lowest at each wavevector.", "The phonons' mesh has 729 wavevectors, and a listed mode's share of the heat is that of all its equivalent wavevectors together. The modes nearest Γ also stand for the longer waves that the mesh misses, so their shares, and those of the lowest frequencies, depend on the mesh.", "Tunnelling between branches is in the conductivity, and is left out of the shares of the heat and of the medians.", "An element's sites are numbered in the order in which the structure lists them.", "The heat capacity and the diffusivity too are the vibrations' alone.", "Wavevectors q are in the reciprocal axes of the conventional cell.", "The remaining notes are on the crystal's structure and ground state.", "In our tests on five chlorides and bromides, the gap in r²SCAN with a U was up to 1.5 eV too narrow.", "r²SCAN+U+rVV10 can choose the wrong magnetic order, or give one to a crystal that really has none."], "structure": {"cell": {"a": 7.209, "c": 17.446}, "sites": [["Mg", "9d", 0.5, 0, 0.5], ["Co", "3b", 0, 0, 0.5], ["Cl", "6c", 0, 0, 0.2452], ["Cl", "18h", 0.1647, 0.8353, 0.5777]], "relaxed_in": "r²SCAN+U+rVV10 (U = 2.3 eV on Co)", "starting_structure": "a calculated one from the Alexandria database"}, "values": {"conductivity_W_per_m_K": 4.9, "conductivity_by_axis_W_per_m_K": {"a": 6.7, "b": 6.7, "c": 1.3}, "isotopically_pure_conductivity_W_per_m_K": 4.9, "conductivity_in_100_nm_grains_W_per_m_K": 3.7, "conductivity_by_axis_within_one_100_nm_grain_W_per_m_K": {"a": 5.1, "b": 5.1, "c": 0.83}, "frequency_below_which_heat_is_carried_in_100_nm_grains_cm-1": {"50%": 68, "90%": 162}, "percent_of_heat_by_the_lowest_three_branches_in_100_nm_grains": 62, "lattice_thermal_diffusivity_mm2_per_s": 2.8, "isochoric_heat_capacity_MJ_per_m3_K": 1.74, "heat_carriers": {"median_free_path_nm": 24, "median_speed_km_per_s": 2.8, "median_lifetime_ps": 7.3, "percent_of_heat_capacity_that_carries_half_the_heat": 2.4}, "heat_carriers_along_the_best_direction": {"median_speed_km_per_s": 2.5, "median_lifetime_ps": 6.2, "percent_of_heat_capacity_that_carries_half_the_heat": 1.5}, "heat_carriers_along_the_worst_direction": {"median_speed_km_per_s": 1.6, "median_lifetime_ps": 18, "percent_of_heat_capacity_that_carries_half_the_heat": 0.2}, "frequency_below_which_heat_is_carried_cm-1": {"50%": 57, "90%": 143}, "percent_of_heat_by_frequency_cm-1": {"0 to 20": 7, "20 to 40": 25, "40 to 60": 21, "60 to 80": 12, "80 to 100": 11, "100 to 120": 9, "120 to 140": 4, "140 to 160": 3, "160 to 180": 2, "180 to 200": 2, "over 200": 4}, "percent_of_heat_by_branch": {"1": 19, "2": 23, "3": 27, "4": 5, "5": 5, "6": 1, "7 to 36": 19}, "modes_that_carry_the_most_heat": [{"branch": 3, "at": "q = (1/9, 0, 0)", "equivalent_wavevectors": 6, "frequency_cm-1": 32, "speed_km_per_s": 5.4, "lifetime_ps": 26, "percent_of_heat": 3.7}, {"branch": 3, "at": "q = (1/9, 0, 1/3)", "equivalent_wavevectors": 6, "frequency_cm-1": 35, "speed_km_per_s": 5.0, "lifetime_ps": 24, "percent_of_heat": 2.8}, {"branch": 2, "at": "q = (1/9, 0, 0)", "equivalent_wavevectors": 6, "frequency_cm-1": 19, "speed_km_per_s": 3.3, "lifetime_ps": 51, "percent_of_heat": 2.6}, {"branch": 3, "at": "q = (0, 1/9, 1/3)", "equivalent_wavevectors": 6, "frequency_cm-1": 34, "speed_km_per_s": 5.0, "lifetime_ps": 20, "percent_of_heat": 2.2}, {"branch": 3, "at": "q = (1/9, 1/9, 1/3)", "equivalent_wavevectors": 12, "frequency_cm-1": 56, "speed_km_per_s": 5.0, "lifetime_ps": 9.9, "percent_of_heat": 1.8}, {"branch": 2, "at": "q = (0, 1/9, 1/3)", "equivalent_wavevectors": 6, "frequency_cm-1": 23, "speed_km_per_s": 3.0, "lifetime_ps": 39, "percent_of_heat": 1.7}, {"branch": 2, "at": "q = (1/9, 0, 1/3)", "equivalent_wavevectors": 6, "frequency_cm-1": 21, "speed_km_per_s": 2.9, "lifetime_ps": 33, "percent_of_heat": 1.3}, {"branch": 3, "at": "q = (1/9, 1/9, 2/3)", "equivalent_wavevectors": 12, "frequency_cm-1": 58, "speed_km_per_s": 4.6, "lifetime_ps": 8.3, "percent_of_heat": 1.2}], "heat_capacity_weighted_anharmonic_linewidth_percent_of_frequency": 2.3, "cubic_forces_at_classical_thermal_displacements_percent_of_harmonic": 21, "four_phonon_percent_of_heat_carrying_phonons_scattering": 7, "tunnelling_percent_of_conductivity": 7}, "ground_state": {"method": "r²SCAN+U+rVV10", "program": "dft", "energy_above_hull_meV_per_atom": 2, "magnetic_order": "antiferromagnetic"}, "notes_on_the_results": {"notes": ["The forces are those of the antiferromagnetic state that was calculated, at 0 K. Its spins or orbitals then have less symmetry than the crystal, so the fit averages the force constants over their domains, and misses the harmonic forces by 0.4%. Heat that the spins carry is left out, and so is their scattering of phonons. That scattering would lower the lattice's part, above all where the spins are disordered. In our test at 300 K, MnF₂, MnO and MnTe, and NiO and Fe₂O₃ with a U, came out at 0.7 to 1.4 times their measured conductivities, but Cr₂O₃ at 3.4 times.", "The conductivity would be 7% higher without four-phonon scattering, and 5% lower in the relaxation-time approximation.", "Our own correction for the longest sound waves, which phono3py's mesh samples poorly, gives 8% of the conductivity.", "The grains' walls are taken to scatter every phonon. The conductivity in grains includes 0.32 W/(m K) of tunnelling, which was calculated again with the walls' scattering added to the modes' widths. The values by axis within one grain include tunnelling.", "Tunnelling isn't calculated again for the mean values without four-phonon scattering and with one isotope of each element, but is held at 0.32 W/(m K).", "By the fitted force constants, the lowest optical mode at Γ is 94 cm⁻¹, with 55% of its kinetic energy on Co, 33% on Cl (20% on Cl2 and 12% on Cl1) and 12% on Mg; and the lowest mode of the waves that double the cell, at q = (0, 0, 3/2), is 28 cm⁻¹, moving the atoms mostly perpendicular to c, with 67% of its kinetic energy on Cl (51% on Cl2 and 17% on Cl1), 18% on Mg and 15% on Co. Under 40 cm⁻¹ the fit can be off by tens of cm⁻¹, and can hide a weak instability. A mode can be low because its atoms are heavy, so these shares needn't show which atom is held most loosely.", "A separate calculation of its harmonic spectrum, by frozen waves, found no imaginary mode at its own wavevectors.", "The remaining notes are on the crystal's structure and ground state.", "The crystal's relaxation began in space group C2/m with 12 atoms in the primitive cell, and ended within 0.03 Å of the higher symmetry of space group R-3m.", "The spins lie 7.2 Å or more apart and hardly couple, so they would be paramagnetic at all but the lowest temperatures."]}, "run_times": {"this_property": ["Drawing of randomly displaced supercells: 2 s on 4 vCPUs (AMD EPYC).", "r²SCAN+U+rVV10 single point, 50 runs (spin-polarised): from 20 s (72 atoms, 2 k-points) to 5.3 min (120 atoms, 6 k-points) on 16 vCPUs (Intel Xeon), summing to 65 min.", "PBEsol+U single point, 2 runs (24 atoms, 24 k-points, spin-polarised): 10 to 18 s each on 16 vCPUs (Intel Xeon).", "PBEsol+U single point, 2 runs (24 atoms, 12 k-points, spin-polarised, light settings): 11 to 18 s each on 4 vCPUs (Intel Xeon).", "PBEsol+U search for the lowest filling of the orbitals, 2 runs (24 atoms, 4 k-points, spin-polarised, light settings): 9 to 10 s each on 4 vCPUs (Intel Xeon).", "PBEsol+U relaxation, 3 runs (24 atoms, spin-polarised): from 9 s (18 k-points, 2 steps) to 64 s (72 k-points, 2 steps) on 16 vCPUs (Intel Xeon), summing to 2.0 min.", "PBEsol+U single point with band energies, 2 runs (24 atoms, 72 k-points, spin-polarised): 27 s (bands at 16 k-points) and 59 s (bands at 72 k-points) on 16 vCPUs (Intel Xeon).", "PBEsol+U DFPT permittivity and Born charges with their ground state (24 atoms, 24 k-points, 32-point k-mesh for the field's response in a reduced basis, spin-polarised): 5.0 min on 16 vCPUs (Intel Xeon).", "phono3py and FourPhonon, phonon Boltzmann transport with three-phonon scattering and randomly sampled four-phonon processes, after a fit of force constants to given forces (12 atoms, 729 three-phonon q-points): 3.2 min on 16 vCPUs (AMD EPYC).", "Together these used 21 vCPU-hours."]}}